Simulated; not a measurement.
{"formula": "C12H12N4O8P2Zn2", "space_group": "P2_1/c", "property": "refractive index and optical absorption", "method": {"name": "r²SCAN+rVV10 by independent particles, moved to HSE06's gap, without excitons, local fields, phonons or spin–orbit coupling", "program": "dft", "known_error": "In our tests on 54 crystals with direct gaps over 1.2 eV, it missed the refractive index measured below the gap by 3% on average, while Abbe numbers were about a quarter too high, and absorption near the edge was often only half the measured."}, "notes": ["Local fields, which are strong in a molecule or a molecular ion, would lower the index most along its bonds, and can halve the birefringence, though they hardly changed a carbonate's.", "The remaining notes are on the crystal's structure and ground state.", "The gap in r²SCAN+rVV10 is typically 20 to 30% too narrow, by our tests."], "structure": {"cell": {"a": 5.233, "b": 19.994, "c": 8.338, "beta": 117.82}, "sites": [["Zn", "4e", 0.1506, 0.1899, 0.3774], ["C", "4e", 0.0019, 0.0692, 0.9744], ["C", "4e", 0.055, 0.107, 0.6474], ["C", "4e", 0.0807, 0.5438, 0.4021], ["C", "4e", 0.0809, 0.025, 0.8763], ["C", "4e", 0.3338, 0.0189, 0.6873], ["C", "4e", 0.3363, 0.0592, 0.5566], ["P", "4e", 0.482, 0.7206, 0.2966], ["O", "4e", 0.2287, 0.6991, 0.331], ["O", "4e", 0.2473, 0.2305, 0.0239], ["O", "4e", 0.401, 0.7087, 0.6975], ["O", "4e", 0.4688, 0.1704, 0.3246], ["N", "4e", 0.156, 0.05, 0.7451], ["N", "4e", 0.1601, 0.1133, 0.5319], ["H", "4e", 0.0095, 0.1228, 0.9578], ["H", "4e", 0.0921, 0.6411, 0.8373], ["H", "4e", 0.1416, 0.5782, 0.3256], ["H", "4e", 0.3237, 0.7095, 0.5645], ["H", "4e", 0.4446, 0.5271, 0.2471], ["H", "4e", 0.4552, 0.055, 0.4811]], "relaxed_in": "r²SCAN+rVV10", "starting_structure": "a measured one from the Crystallography Open Database"}, "values": {"refractive_index_at_long_wavelengths": 1.76, "electronic_permittivity": 3.11, "refractive_index_at_589_nm": 1.8, "refractive_index_at_589_nm_by_polarisation": {"at 45° from a": 1.62, "along b": 1.82, "at 17° from c": 1.96}, "birefringence_at_long_wavelengths": 0.296, "birefringence_at_589_nm": 0.338, "abbe_number": 25, "onset_of_direct_absorption_at_1_per_μm_eV": 4.63, "onset_above_band_gap_eV": 0.0, "onset_of_direct_absorption_at_10_per_μm_eV": 4.63, "direct_absorption_at_589_nm_per_μm": 0, "efficiency_of_an_ideal_solar_cell_0.5_μm_thick_by_direct_absorption_percent": 0.0}, "ground_state": {"method": "r²SCAN+rVV10", "program": "dft", "energy_above_hull_meV_per_atom": 175, "magnetic_order": "none"}, "notes_on_the_results": {"notes": ["Every transition is moved up by 0.78 eV, which makes the least direct gap 4.63 eV, as in HSE06. That is also its band gap.", "The transition across r²SCAN+rVV10's least direct gap, at Γ, is allowed: its Kane energy 2|p|²/m is 1.75 eV, as a mean over polarisations. Several states lie at each end, and the Kane energy is summed over those at one end.", "Some polarisation reaches 1 per μm at 4.63 eV, and at 4.91 eV all of them do, a spread of 0.28 eV. The first polarisation lies at 5° from c and the last at 42° from c, 47° apart.", "Up to 12 eV, the mean ε₂, smoothed by 0.1 eV, has 5 peaks, of which the lowest in energy and the most prominent are 4.7 at 4.7 eV, 2.1 at 5.2 eV, 2.6 at 6.2 eV and 2.0 at 7.5 eV.", "The onsets share the error of HSE06's gap. In our tests on crystals other than halides to which it gave 4 to 6 eV, HSE06 missed 14 measured band gaps by 0.4 eV on average, nearly always too narrow, and 28 edges of absorption by as much, either way."]}, "run_times": {"this_property": ["HSE06 single point with band energies (80 atoms, 10 k-points, bands at 8 k-points): 50 s on 32 vCPUs (AMD EPYC).", "r²SCAN+rVV10 single point with independent-particle optics (80 atoms, 24 k-points, 12-point k-mesh for the optics, 351 bands, k·p interpolation between the k-points): 72 s on 16 vCPUs (AMD EPYC).", "r²SCAN+rVV10 single point with independent-particle optics (80 atoms, 24 k-points, 1 k-point for the optics, 119 empty bands): 54 s on 16 vCPUs (AMD EPYC).", "Together these used 60 vCPU-minutes."]}}